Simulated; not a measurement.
{"formula": "Sr4Mg3Zn2", "space_group": "C2/m", "property": "plasma frequency and Fermi velocity", "method": {"name": "r²SCAN", "program": "The DFT code and BoltzTraP2 26.3.1", "known_error": "In our tests on 28 metals, its plasma frequencies missed the measured ones by 13% in the median and were mostly too high, most of all in the magnets Fe and FeSn, at 1.7 and 2.6 times the measured."}, "notes": ["BoltzTraP2 interpolated the bands from 4424 irreducible k-points. The sums over the Fermi surface are at 300 K, without spin–orbit coupling. The plasma frequency is Drude's, unscreened. All electrons are taken to have one mean free path λ, which isn't calculated. Correlations that make electrons heavier are left out."], "values": {"plasma_frequency_eV": 3.24, "rms_fermi_velocity_1e5_m_per_s": 4.4, "resistivity_times_mean_free_path_1e-16_ohm_m2": 22.8, "lowest_plasma_frequency_eV": 2.43, "highest_plasma_frequency_eV": 4.26, "resistivity_times_mean_free_path_along_best_axis_1e-16_ohm_m2": 14.8, "resistivity_times_mean_free_path_along_worst_axis_1e-16_ohm_m2": 33.4}, "structure": {"cell": {"a": 17.701, "b": 4.459, "c": 8.001, "beta": 107.97}, "sites": [["Sr", "4i", 0.2338, 0, 0.1961], ["Sr", "4i", 0.4218, 0, 0.6379], ["Mg", "2a", 0, 0, 0], ["Mg", "4i", 0.0921, 0, 0.7277], ["Zn", "4i", 0.3991, 0, 0.0448]], "relaxed_in": "r²SCAN", "starting_structure": "a calculated one from the Alexandria database"}, "ground_state": {"method": "r²SCAN", "program": "dft", "energy_above_hull_meV_per_atom": 50, "magnetic_order": "none"}, "notes_on_the_results": {"notes": ["The plasma frequency is 4.26 eV along b, 2.72 at 28° from the normal to the ab plane and 2.43 at 8° from [10−1], with a root mean square of 3.24. On their own k-mesh, these sums have 0.69 states per eV and atom at the Fermi level.", "The resistivity times λ is 14.8 × 10⁻¹⁶ Ω m² along b, 29.4 at 26° from the normal to the ab plane and 33.4 at 5° from [10−1], with a harmonic mean of 22.8."]}, "run_times": {"this_property": ["r²SCAN single point with band energies, 10 runs (9 atoms, 160 k-points): from 10 s (bands at 205 k-points) to 47 s (bands at 2,212 k-points) on 16 vCPUs (AMD EPYC), summing to 3.9 min.", "BoltzTraP2, band interpolation and Boltzmann transport, 4 runs (9 atoms, 6 bands): from 3 s (86 irreducible k-points) to 13 s (1,513 irreducible k-points) on 4 vCPUs (AMD EPYC), summing to 23 s.", "BoltzTraP2, band interpolation and Boltzmann transport (9 atoms, 6 bands, 4,424 irreducible k-points): 39 s on 32 vCPUs (AMD EPYC).", "Together these used 85 vCPU-minutes."]}}